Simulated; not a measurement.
{"formula": "Sc2Ga9Al", "space_group": "P4/mmm", "property": "relaxed structure and formation energy", "method": {"name": "r²SCAN", "program": "dft", "known_error": "On alloys and other crystals with few anions or none in our tests, it missed measured formation enthalpies by 0.05 eV per atom and volumes by 1.5% on average. Its competing phases and elements may have used any of our builds. Put on one zero, their energies agreed within 0.13 meV per atom in nine of ten, but about one magnetic run in fifty ended in another state."}, "notes": ["A learned potential took the relaxation's first steps, and DFT finished it. No distortion of lower symmetry was looked for, except any that an order of spins or orbitals brings, so the crystal may be unstable against one.", "The hull is built from a list of measured and predicted phases of these elements, in the same method. Most of those were relaxed by a learned potential and then loosely by DFT, which in a few left the potential's cell as it was.", "In our tests the cohesive energies of 22 transition metals missed by 0.4 eV per atom on average, and a compound carries its elements' errors in proportion.", "The states at the Fermi level are averaged over about 0.1 eV.", "A label such as Ga1 counts that element's sites, in the structure's order.", "The formation energy is relative to hcp Sc (ferromagnetic in r²SCAN, unlike the real metal; the moments lower that metal by about 40 meV per Sc atom), α-Ga and fcc Al.", "Our list of phases has no other structure of this formula, so none was compared."], "values": {"formation_energy_eV_per_atom": -0.268, "energy_above_hull_meV_per_atom": 74, "cohesive_energy_eV_per_atom": 3.37, "band_gap_eV": 0.0, "states_at_fermi_level_per_eV_per_atom": 0.44, "unenhanced_sommerfeld_coefficient_mJ_per_K2_per_mol_of_atoms": 1.03, "density_g_per_cm3": 6.04, "volume_Å3_per_atom": 17.05, "magnetic_order": "none", "dimensions_of_bonding": 3, "is_polar": false, "nearest_neighbours_Å": {"Ga–Al": 2.87, "Ga–Ga": 2.87, "Sc–Ga": 2.87}, "neighbours": {"Sc": "12 Ga (4 at 2.87, 4 at 2.88 and 4 at 2.95 Å) [cuboctahedron]", "Ga1": "8 Ga at 2.87 Å and 4 Al at 2.88 Å [cuboctahedron]", "Ga2": "4 Sc at 2.87 Å and 8 Ga (4 at 2.88 and 4 at 2.89 Å) [cuboctahedron]", "Ga3": "4 Sc at 2.88 Å and 8 Ga (4 at 2.89 and 4 at 2.93 Å) [cuboctahedron]", "Ga4": "8 Ga (2 at 2.87, 4 at 2.88 and 2 at 2.93 Å), 2 Al at 2.87 Å and 2 Sc at 2.95 Å [cuboctahedron]", "Al": "12 Ga (8 at 2.87 and 4 at 2.88 Å) [cuboctahedron]"}, "lowest_mixture_of_other_formulas": [{"formula": "ScGa3", "space_group": "Pm-3m", "share_of_atoms": 0.667, "formation_energy_eV_per_atom": -0.513, "structure_is_from": "the Materials Project"}, {"formula": "Ga", "share_of_atoms": 0.25}, {"formula": "Al", "share_of_atoms": 0.083}], "energy_above_that_mixture_meV_per_atom": 74}, "structure": {"cell": {"a": 4.066, "c": 12.377}, "sites": [["Sc", "2g", 0, 0, 0.3367], ["Ga", "1c", 0.5, 0.5, 0], ["Ga", "2e", 0, 0.5, 0.5], ["Ga", "2h", 0.5, 0.5, 0.3345], ["Ga", "4i", 0, 0.5, 0.1637], ["Al", "1a", 0, 0, 0]], "relaxed_in": "r²SCAN", "before_relaxation": {"source": "a calculated one from the Alexandria database", "space_group": "P4/mmm", "cell": {"a": 4.121, "c": 12.497}, "sites": [["Sc", "2g", 0, 0, 0.3386], ["Ga", "1c", 0.5, 0.5, 0], ["Ga", "2e", 0, 0.5, 0.5], ["Ga", "2h", 0.5, 0.5, 0.3344], ["Ga", "4i", 0, 0.5, 0.1653], ["Al", "1a", 0, 0, 0]]}}, "notes_on_the_results": {"notes": ["No lower state came from starting with parallel or opposed spins."]}, "run_times": {"relaxation_and_ground_state": ["The learned potential PET-MAD, first guess at the structure, which DFT may not use (12 atoms): 15 s on 4 vCPUs (AMD EPYC).", "r²SCAN single point, 6 runs (12 atoms): from 8 s (144 k-points, light settings) to 16 s (144 k-points, spin-polarised, light settings) on 4 vCPUs (AMD EPYC), summing to 80 s.", "r²SCAN single point, 4 runs (24 atoms, 72 k-points, spin-polarised, light settings): 10 to 12 s each on 16 vCPUs (AMD EPYC), summing to 43 s.", "r²SCAN relaxation, 2 runs (12 atoms, 5 steps): 10 s (243 k-points) and 12 s (432 k-points) on 16 vCPUs (AMD EPYC).", "r²SCAN single point with band energies (12 atoms, 256 k-points, bands at 130 k-points): 9 s on 16 vCPUs (AMD EPYC).", "Together these used 26 vCPU-minutes."]}}